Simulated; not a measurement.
{"formula": "Li3Ag2Ge3", "space_group": "Pn-3m", "property": "electric field gradients and quadrupole couplings", "method": {"name": "r²SCAN", "program": "dft", "known_error": "In our tests on 74 crystals, 83 quadrupole couplings of various elements lay typically 10% from the measured ones, and within 25% four times in five, though small ones can be far off."}, "notes": ["The gradients are for atoms at rest. Vzz is the tensor's principal value of largest size. A coupling is the size of eQVzz/h, for the isotope's tabulated quadrupole moment Q (Stone, IAEA, INDC(NDS)-0833, 2021). A site's number counts its element's sites in the structure's order."], "caution": "Some of these results are doubtful; see the notes after them.", "structure": {"origin_choice": 2, "cell": {"a": 6.378}, "sites": [["Li", "2a", 0.25, 0.25, 0.25], ["Li", "4b", 0, 0, 0], ["Ag", "4c", 0.5, 0.5, 0.5], ["Ge", "6d", 0.25, 0.75, 0.75]], "relaxed_in": "r²SCAN", "starting_structure": "a calculated one from the Materials Project"}, "values": {"sites": {"Li1": {"Vzz_1e21_V_per_m2": 0.0}, "Li2": {"Vzz_1e21_V_per_m2": 0.08, "asymmetry": 0.0, "Vzz_axis": "along ⟨111⟩ (towards a neighbouring Li)", "isotope": "7Li", "quadrupole_coupling_size_MHz": 0.079, "highest_NQR_line_MHz": 0.04}, "Ag": {"Vzz_1e21_V_per_m2": 5.03, "asymmetry": 0.0}, "Ge": {"Vzz_1e21_V_per_m2": -9.42, "asymmetry": 0.0, "isotope": "73Ge", "quadrupole_coupling_size_MHz": 44.6, "highest_NQR_line_MHz": 7.44}}}, "ground_state": {"method": "r²SCAN", "program": "dft", "energy_above_hull_meV_per_atom": 127, "magnetic_order": "none"}, "notes_on_the_results": {"notes": ["At Ag and Ge, a coarser mesh of k-points may change the gradient by up to a quarter, or by 0.04 × 10²¹ V/m² where it is small."]}, "run_times": {"this_property": ["r²SCAN single point with electric field gradients, 2 runs (16 atoms): 15 s (500 k-points) and 21 s (686 k-points) on 4 vCPUs (AMD EPYC)."]}}